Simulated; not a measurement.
{"material": "amorphous SiO₂/largely crystalline HfO₂ with an oxide layer of 50% Cs and 50% Hg", "family": "dipole layers between amorphous silica and largely crystalline hafnia", "design": {"dopant": "Hg", "codopant": "Cs", "share": 50}, "added_cations_1e14_per_cm2": {"Cs": 3.63, "Hg": 3.63}, "method": "Learned potentials made this structure. NEP89 quenched the two films, and PET-MAD relaxed them, and then, with every mass set to 25 u, melted the middle of the stack at 5000 K, held it at 3200 K for 4.5 ps, cooled it to 1400 K in 9 ps and then to 100 K, and relaxed it. r²SCAN at 500 eV (PAW, Γ point, dipole correction) then relaxed it for up to 12 steps, towards 0.12 eV/Å. Atoms tagged 0 stayed where the potentials put them, and those tagged 2 moved as one body. The undoped stacks' and crystalline oxides' values were calculated beforehand in the DFT code, with the same PAW files. A threshold shift is the vacuum step of a blank, which is the same stack with a layer of HfO₂, less this stack's.", "check_against_measurements": "This method missed its check: for six elements, differences between mean shifts were 0.32 V off, where 0.25 was allowed and predicting no change gives 0.44. That supports a large change's direction, and not its size. The other quantities are unchecked. No measured shift was compared for Cs. No measured shift was compared for Hg.", "limits": "There is no silicon channel, gate metal or fixed charge, and the layer was put at the interface by hand. The potentials have no explicit long-range electrostatics. PET-MAD's energies favour large dipoles more than r²SCAN's do, so it probably exaggerates differences between layers. The slab's free faces can set its gap. The melt's height is fixed by an assumed volume for each oxide, which the added thickness mostly repeats.", "note": "This is one small glass. Its step scatters from glass to glass by 0.6 to 1.2 V, depending on the layer, so only the mean of many is a prediction. A state's shares are as the DFT code divides it among the atoms, and another division would give other shares.", "zero_of_the_shifts": "The blank only adds HfO₂ to HfO₂, which should shift nothing, yet its vacuum step lies 0.26 ± 0.05 V from that of the stack with no layer, for an unknown cause. So the zero of these shifts is unsure by about that much, and those from the blank were mostly more negative than the measured ones.", "threshold_shift_of_all_cells_V": {"mean": -1.656, "standard_error": 0.107, "cells": 99, "mean_from_the_stack_with_no_layer": -1.392}, "r2SCAN": {"vacuum_step_hafnia_less_silica_eV": 0.036, "slab_gap_eV": 1.21, "highest_filled_state_shares": {"O": 0.95, "Si": 0.0, "Hf": 0.05, "Cs": 0.0, "Hg": 0.0}, "lowest_empty_state_shares": {"O": 0.48, "Si": 0.0, "Hf": 0.03, "Cs": 0.04, "Hg": 0.45}, "threshold_shift_V": -1.45, "largest_force_left_eV_per_angstrom": 3.904, "dopants": {"Cs": {"effective_coordination_number": 6.32, "oxygen_bond_angstrom": 3.202, "share_of_its_oxygens_on_Si": 0.54, "share_of_its_oxygens_on_Hf": 0.46}, "Hg": {"effective_coordination_number": 2.24, "oxygen_bond_angstrom": 2.054, "share_of_its_oxygens_on_Si": 0.22, "share_of_its_oxygens_on_Hf": 0.78}}, "Si_O_Si_bridges": 48, "oxygens_on_one_Si": 2, "O_O_bonds": 0}, "structure_from_the_learned_potentials": {"cell_angstrom": [10.5, 10.5, 30.0], "elements": "O O O O O Si Si O Si Si Si O Si Si O O O Si O Si Si O O Si Si Si O O O O O Si O O O O O O O O Si O O O Si O O O O O O O O Si O O O Si Si O Si Si Si O Si O Si O O O O O Hf O O O Hf O Hf O O O O O O O Hf O O O Hf Hf O O O O Hf O O O O O O Hf Hf O Hf O Hf O O Hf O O Hf Hf O O Hf O Hf O Hf O Hf O Hf O O Hf O Hf O O Hf O O O O O O O Hf Hf Cs O O O Cs O Cs Cs Hg Hg Hg O Hg O", "tags": "10101100000011110010110100110001001100111010000101011100101101001011011021122222121211221221222121211111111222211122211221121112221212122121121111111111111111", "positions_angstrom": [[9.756, 7.381, 10.594], [6.463, 9.793, 5.333], [8.114, 5.745, 12.322], [7.145, 3.904, 5.714], [6.316, 5.662, 17.228], [9.324, 0.827, 9.091], [5.062, 9.721, 6.171], [4.737, 3.018, 6.257], [2.286, 0.317, 6.25], [1.471, 7.931, 7.52], [6.609, 5.971, 8.606], [3.157, 4.156, 7.987], [2.146, 5.516, 11.832], [9.648, 6.069, 11.668], [1.222, 8.16, 9.082], [5.546, 5.007, 12.467], [5.326, 6.929, 8.232], [5.747, 4.28, 6.449], [2.585, 6.98, 12.449], [3.699, 2.698, 7.447], [0.209, 8.626, 10.246], [4.809, 3.099, 11.164], [3.79, 0.089, 5.615], [4.449, 3.644, 12.743], [8.681, 3.822, 6.282], [6.807, 9.943, 8.6], [9.92, 10.035, 9.913], [4.014, 8.462, 10.898], [4.597, 8.189, 6.061], [6.177, 4.528, 7.999], [0.676, 4.201, 8.626], [3.929, 2.175, 10.182], [8.748, 3.639, 7.902], [8.982, 10.395, 5.394], [0.58, 5.156, 11.962], [6.666, 5.875, 10.172], [1.889, 9.407, 6.962], [8.011, 6.479, 7.885], [9.727, 2.236, 9.826], [7.688, 0.732, 9.08], [2.15, 4.24, 9.243], [4.516, 2.015, 8.666], [3.158, 9.717, 12.982], [9.978, 0.842, 7.61], [9.97, 1.032, 5.994], [5.452, 10.163, 7.71], [8.366, 7.775, 5.571], [2.421, 2.844, 10.068], [2.732, 6.909, 7.267], [1.279, 9.039, 11.413], [0.962, 0.732, 5.386], [2.921, 4.315, 12.588], [3.68, 0.721, 10.857], [2.728, 8.523, 11.91], [9.45, 2.54, 5.635], [2.49, 1.681, 7.124], [6.191, 7.536, 12.093], [7.912, 9.303, 5.912], [5.584, 8.784, 11.252], [6.445, 9.078, 9.916], [9.066, 6.73, 6.626], [6.618, 5.962, 11.765], [4.341, 6.862, 6.922], [4.889, 5.607, 6.017], [4.174, 0.417, 12.402], [9.337, 5.275, 5.944], [9.692, 3.81, 9.227], [5.597, 10.102, 12.24], [0.046, 7.358, 6.956], [2.485, 5.486, 10.225], [9.283, 4.858, 10.348], [7.828, 9.237, 7.546], [9.768, 9.355, 23.127], [1.728, 5.826, 20.866], [1.817, 2.338, 20.81], [0.38, 0.605, 22.848], [7.099, 7.605, 24.218], [5.948, 2.355, 24.657], [4.508, 2.353, 23.138], [3.14, 9.347, 24.6], [6.428, 2.495, 17.453], [0.696, 5.856, 24.663], [9.428, 2.783, 17.983], [5.948, 5.858, 24.657], [7.209, 9.566, 19.953], [6.71, 4.246, 19.427], [7.1, 4.106, 24.223], [3.138, 5.85, 24.611], [1.859, 9.358, 20.461], [0.381, 4.104, 22.851], [9.765, 2.356, 23.13], [2.852, 7.505, 20.507], [3.103, 0.604, 22.652], [5.628, 4.103, 22.841], [3.139, 2.346, 24.616], [4.298, 5.819, 20.964], [9.766, 5.856, 23.126], [9.328, 5.447, 17.924], [0.696, 2.353, 24.667], [1.135, 4.123, 19.059], [9.662, 0.365, 18.933], [5.273, 9.299, 17.171], [6.621, 7.24, 19.583], [7.898, 3.968, 17.661], [0.179, 5.934, 19.349], [4.045, 4.084, 18.911], [0.589, 9.378, 18.82], [5.63, 7.602, 22.832], [4.511, 5.851, 23.137], [3.106, 7.591, 22.652], [8.387, 2.359, 24.595], [8.328, 7.8, 20.495], [6.907, 1.719, 20.277], [8.332, 3.812, 15.635], [1.848, 7.601, 24.237], [1.846, 4.1, 24.243], [8.356, 4.105, 22.638], [9.549, 9.342, 21.091], [5.396, 5.697, 19.043], [8.356, 0.609, 22.638], [7.097, 0.606, 24.221], [1.455, 7.401, 18.909], [2.989, 0.654, 20.489], [8.387, 9.356, 24.588], [2.794, 4.097, 20.545], [4.275, 2.414, 21.001], [8.436, 0.611, 20.549], [3.103, 4.093, 22.659], [0.697, 9.353, 24.664], [4.513, 9.352, 23.129], [1.254, 9.417, 16.938], [1.848, 0.601, 24.239], [9.686, 2.194, 20.961], [0.384, 7.606, 22.843], [5.51, 2.476, 19.217], [5.948, 9.355, 24.651], [8.388, 5.859, 24.59], [1.704, 0.787, 18.85], [8.358, 7.603, 22.636], [4.327, 9.246, 20.972], [9.464, 6.112, 20.906], [5.626, 0.605, 22.836], [0.312, 2.211, 19.312], [5.415, 9.118, 19.212], [4.77, 6.973, 14.978], [4.585, 3.866, 14.386], [9.457, 7.957, 18.832], [4.129, 7.482, 18.915], [8.067, 0.448, 16.297], [4.508, 0.571, 19.103], [0.754, 1.804, 12.388], [0.721, 4.429, 15.815], [8.902, 7.361, 14.609], [8.03, 7.207, 17.025], [6.472, 3.777, 14.976], [4.112, 1.809, 13.177], [3.251, 9.49, 16.974], [10.095, 7.026, 13.029]]}, "structure_after_r2SCAN": {"cell_angstrom": [10.5, 10.5, 30.0], "elements": "O O O O O Si Si O Si Si Si O Si Si O O O Si O Si Si O O Si Si Si O O O O O Si O O O O O O O O Si O O O Si O O O O O O O O Si O O O Si Si O Si Si Si O Si O Si O O O O O Hf O O O Hf O Hf O O O O O O O Hf O O O Hf Hf O O O O Hf O O O O O O Hf Hf O Hf O Hf O O Hf O O Hf Hf O O Hf O Hf O Hf O Hf O Hf O O Hf O Hf O O Hf O O O O O O O Hf Hf Cs O O O Cs O Cs Cs Hg Hg Hg O Hg O", "tags": "10101100000011110010110100110001001100111010000101011100101101001011011021122222121211221221222121211111111222211122211221121112221212122121121111111111111111", "positions_angstrom": [[9.774, 7.375, 10.632], [6.463, 9.793, 5.333], [8.104, 5.562, 12.288], [7.145, 3.904, 5.714], [7.143, 6.039, 16.766], [9.344, 0.811, 9.098], [5.062, 9.721, 6.171], [4.737, 3.018, 6.257], [2.286, 0.317, 6.25], [1.471, 7.931, 7.52], [6.609, 5.971, 8.606], [3.157, 4.156, 7.987], [2.173, 5.432, 11.896], [9.649, 5.975, 11.566], [1.235, 8.15, 9.086], [5.479, 5.067, 12.417], [5.326, 6.929, 8.232], [5.747, 4.28, 6.449], [2.574, 6.907, 12.525], [3.699, 2.698, 7.447], [0.239, 8.609, 10.261], [4.868, 3.024, 11.173], [3.79, 0.089, 5.615], [4.537, 3.598, 12.733], [8.681, 3.822, 6.282], [6.807, 9.943, 8.6], [9.969, 10.03, 9.922], [4.041, 8.364, 10.961], [4.597, 8.189, 6.061], [6.177, 4.528, 7.999], [0.676, 4.201, 8.626], [3.94, 2.137, 10.186], [8.748, 3.639, 7.902], [8.982, 10.395, 5.394], [0.605, 5.056, 11.961], [6.683, 5.881, 10.165], [1.889, 9.407, 6.962], [8.011, 6.479, 7.885], [9.736, 2.233, 9.821], [7.708, 0.71, 9.106], [2.154, 4.217, 9.252], [4.516, 2.015, 8.666], [3.171, 9.666, 12.992], [9.978, 0.842, 7.61], [9.97, 1.032, 5.994], [5.452, 10.163, 7.71], [8.366, 7.775, 5.571], [2.44, 2.823, 10.079], [2.732, 6.909, 7.267], [1.306, 8.958, 11.445], [0.962, 0.732, 5.386], [2.991, 4.267, 12.701], [3.68, 0.672, 10.838], [2.747, 8.439, 11.962], [9.45, 2.54, 5.635], [2.49, 1.681, 7.124], [6.309, 7.553, 12.104], [7.912, 9.303, 5.912], [5.606, 8.761, 11.26], [6.432, 9.067, 9.905], [9.066, 6.73, 6.626], [6.627, 5.958, 11.752], [4.341, 6.862, 6.922], [4.889, 5.607, 6.017], [4.154, 0.372, 12.392], [9.337, 5.275, 5.944], [9.7, 3.793, 9.213], [5.598, 10.093, 12.227], [0.046, 7.358, 6.956], [2.518, 5.421, 10.287], [9.315, 4.875, 10.308], [7.828, 9.237, 7.546], [10.68, 9.531, 22.8], [2.623, 6.009, 20.491], [2.712, 2.51, 20.507], [1.293, 0.781, 22.521], [8.012, 7.781, 23.891], [6.86, 2.531, 24.33], [5.421, 2.529, 22.811], [4.052, 9.523, 24.273], [7.264, 2.714, 17.032], [1.608, 6.032, 24.336], [10.305, 2.853, 17.592], [6.861, 6.034, 24.33], [8.168, 9.723, 19.517], [7.641, 4.463, 19.016], [8.012, 4.282, 23.896], [4.051, 6.026, 24.284], [2.77, 9.55, 20.104], [1.294, 4.28, 22.524], [10.677, 2.532, 22.803], [3.739, 7.698, 20.19], [4.015, 0.78, 22.325], [6.54, 4.279, 22.515], [4.052, 2.522, 24.289], [5.188, 5.973, 20.619], [10.679, 6.032, 22.799], [10.258, 5.576, 17.508], [1.608, 2.529, 24.34], [2.039, 4.263, 18.715], [10.608, 0.537, 18.64], [6.209, 9.526, 16.878], [7.465, 7.396, 19.487], [8.871, 4.104, 17.398], [1.108, 6.086, 18.944], [4.945, 4.299, 18.558], [1.536, 9.58, 18.45], [6.542, 7.778, 22.505], [5.423, 6.027, 22.81], [4.018, 7.767, 22.325], [9.299, 2.535, 24.268], [9.251, 7.97, 20.224], [7.888, 1.9, 19.723], [8.851, 4.054, 15.323], [2.76, 7.777, 23.91], [2.759, 4.276, 23.916], [9.268, 4.281, 22.311], [10.468, 9.494, 20.743], [6.266, 5.913, 18.812], [9.268, 0.785, 22.311], [8.009, 0.782, 23.894], [2.336, 7.6, 18.559], [3.901, 0.835, 20.184], [9.299, 9.532, 24.261], [3.691, 4.267, 20.24], [5.199, 2.616, 20.635], [9.344, 0.759, 20.234], [4.016, 4.269, 22.332], [1.609, 9.529, 24.338], [5.425, 9.528, 22.802], [2.205, 9.67, 16.579], [2.761, 0.777, 23.912], [10.56, 2.369, 20.628], [1.296, 7.782, 22.516], [6.366, 2.646, 18.84], [6.86, 9.531, 24.324], [9.3, 6.035, 24.263], [2.637, 1.0, 18.501], [9.27, 7.779, 22.309], [5.232, 9.446, 20.636], [10.387, 6.303, 20.478], [6.538, 0.781, 22.509], [1.204, 2.364, 19.028], [6.328, 9.3, 18.905], [5.032, 6.993, 15.05], [4.952, 3.642, 14.356], [10.324, 8.186, 18.382], [5.031, 7.662, 18.582], [8.861, 0.429, 16.197], [5.417, 0.765, 18.78], [0.777, 1.601, 12.341], [2.467, 3.512, 15.96], [9.465, 5.859, 14.494], [8.722, 7.4, 17.037], [6.865, 3.786, 14.896], [4.03, 1.757, 13.169], [4.207, 9.844, 16.661], [9.945, 6.877, 13.028]]}, "run_times": ["melt and quench of 2 cells with the learned potential PET-MAD, 64 runs (158 atoms): 2,548 to 8,130 s each on 4 vCPUs (AMD EPYC, Intel Xeon).", "r²SCAN relaxation, 119 runs (158 atoms): 164 to 1,508 s each on 16 vCPUs (AMD EPYC, Intel Xeon).", "HSE06 single point, 3 runs (158 atoms): 474 to 675 s each on 16 vCPUs (AMD EPYC)."]}